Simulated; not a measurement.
{"formula": "SrCoN3", "space_group": "C2/m", "property": "electronic permittivity and Born charges", "method": {"name": "HSE06 perturbation theory, with the ions held, on the structure from r²SCAN, in its magnetic order and averaged over that order's domains", "program": "dft", "known_error": "In our tests of HSE06 on 15 magnetic insulators, beside four in which it gave no value or didn't finish, the electronic permittivity was typically 6% from the measured one, and no crystal's mean error was much over 10%, except in two compounds of Eu, whose values were 20 and 51% too high."}, "notes": ["The indices and the reflectance, at normal incidence, hold well below the gap and above the vibrations, and the polarisability is by Clausius and Mossotti's relation. A single permittivity is a mean over directions, and the single index and the reflectance follow from the mean electronic permittivity. The principal indices are listed lowest first, and the birefringence is their spread.", "Tensors have x along a and y in the plane of a and b, and a Born tensor is that of the atom at its site's listed position, with a row for each direction of the field. An element's sites are numbered in the structure's order.", "The structure's stability wasn't tested in HSE06.", "The remaining notes are on the crystal's structure and ground state.", "r²SCAN can choose the wrong magnetic order, or give one to a crystal that really has none."], "caution": "Some of these results are doubtful; see the notes after them.", "values": {"electronic_permittivity": 5.79, "refractive_index": 2.41, "principal_refractive_indices": [1.809, 2.079, 3.128], "birefringence": 1.32, "reflectance_below_the_gap": 0.171, "electronic_polarisability_Å3_per_formula_unit": 12.2, "electronic_permittivity_tensor": [[4.42, 0, 0.73], [0, 3.27, 0], [0.73, 0, 9.69]], "born_charges_e": [{"site": "Sr", "mean": 2.69, "tensor": [[2.76, 0, 0.08], [0, 2.46, 0], [0.13, 0, 2.85]]}, {"site": "Co", "mean": -0.1, "tensor": [[0.3, 0, -0.14], [0, -0.24, 0], [-0.07, 0, -0.34]]}, {"site": "N1", "mean": -3.25, "tensor": [[-0.71, 0, -1.4], [0, -0.69, 0], [-1.5, 0, -8.34]]}, {"site": "N2", "mean": -2.0, "tensor": [[-2.59, 0, -0.01], [0, -1.45, 0], [0.17, 0, -1.96]]}, {"site": "N3", "mean": 2.65, "tensor": [[0.24, 0, 1.47], [0, -0.08, 0], [1.27, 0, 7.8]]}]}, "structure": {"cell": {"a": 11.33, "b": 4.002, "c": 7.525, "beta": 103.29}, "sites": [["Sr", "4i", 0.1776, 0, 0.2886], ["Co", "4i", 0.4613, 0, 0.3533], ["N", "4i", 0.3534, 0, 0.971], ["N", "4i", 0.3786, 0, 0.5331], ["N", "4i", 0.3968, 0, 0.127]], "relaxed_in": "r²SCAN", "starting_structure": "a calculated one from the Alexandria database"}, "ground_state": {"method": "r²SCAN", "program": "dft", "energy_above_hull_meV_per_atom": 0, "magnetic_order": "antiferromagnetic"}, "notes_on_the_results": {"notes": ["Where the gap without exact exchange is narrow or closed, as it is here, HSE06's electronic permittivity can be far off.", "The remaining notes are on the crystal's structure and ground state.", "Without a U, the gap in r²SCAN of a compound with moments on an open d shell can be several times too narrow."]}, "run_times": {"this_property": ["HSE06 single point (20 atoms, 32 k-points, spin-polarised): 38 s on 16 vCPUs (AMD EPYC).", "HSE06 DFPT permittivity and Born charges with their ground state (20 atoms, 32 k-points, further k-points of its own for the field's response, spin-polarised): 25 min on 32 vCPUs (Intel Xeon).", "Together these used 13 vCPU-hours."]}}